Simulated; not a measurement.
{"formula": "AgBi2S4", "space_group": "Fd-3m", "property": "plasma frequency and Fermi velocity", "method": {"name": "r²SCAN+rVV10", "program": "The DFT code and BoltzTraP2 26.3.1", "known_error": "In our tests on 28 metals, its plasma frequencies missed the measured ones by 13% in the median and were mostly too high, most of all in the magnets Fe and FeSn, at 1.7 and 2.6 times the measured."}, "notes": ["BoltzTraP2 interpolated the bands from 72 irreducible k-points. The sums over the Fermi surface are at 300 K, without spin–orbit coupling. The plasma frequency is Drude's, unscreened. All electrons are taken to have one mean free path λ, which isn't calculated. Correlations that make electrons heavier are left out."], "values": {"plasma_frequency_eV": 1.55, "rms_fermi_velocity_1e5_m_per_s": 2.18, "resistivity_times_mean_free_path_1e-16_ohm_m2": 50.2}, "structure": {"origin_choice": 2, "cell": {"a": 11.255}, "sites": [["Ag", "8a", 0.125, 0.125, 0.125], ["Bi", "16d", 0.5, 0.5, 0.5], ["S", "32e", 0.252, 0.252, 0.252]], "relaxed_in": "r²SCAN+rVV10", "starting_structure": "a calculated one from the Alexandria database"}, "ground_state": {"method": "r²SCAN+rVV10", "program": "dft", "energy_above_hull_meV_per_atom": 101, "magnetic_order": "none"}, "notes_on_the_results": {"notes": ["On their own k-mesh, these sums have 0.49 states per eV and atom at the Fermi level."]}, "run_times": {"this_property": ["r²SCAN+rVV10 single point with band energies (14 atoms, 5×5×5 k-mesh, bands at 16 k-points): 11 s on 4 vCPUs (AMD EPYC).", "r²SCAN+rVV10 single point with band energies, 4 runs (14 atoms, 5×5×5 k-mesh): from 7 s (bands at 35 k-points) to 29 s (bands at 320 k-points) on 16 vCPUs (AMD EPYC), summing to 73 s.", "BoltzTraP2, band interpolation and Boltzmann transport, 3 runs (14 atoms, 5 bands): from 4 s (16 irreducible k-points) to 5 s (72 irreducible k-points) on 4 vCPUs (AMD EPYC), summing to 14 s.", "Together these used 21 vCPU-minutes."]}}